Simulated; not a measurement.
{"film": "amorphous Ga–Zn oxide (Ga:Zn = 1:2)", "defect": "one H in an oxygen vacancy", "method": "Plane-wave PAW DFT in VASP 6.6.1, with the potentials In_d, Ga_d_GW, Zn, O and H, at 450 eV, in a periodic amorphous cell of about 72 metal atoms, made self-consistent at the one k-point (¼, ¼, ¼). Each run begins with a rough one in PBEsol, which in a charged cell gives a BRMIX warning, as it starts from neutral atoms. Every run is a single point at a structure that r²SCAN relaxed in our DFT code, in a cell that a learned potential had quenched. A defect's structure is a minimum from a search about one site. It needn't be the lowest there, nor its charge the stable one. The cell has one defect for about 100 O, and a uniform background cancels any charge. Its O are matched to the perfect film's by the least movement, which also names any vacant site, and a distance from the defect is from the nearest of that site and its H. r²SCAN and LAK are meta-GGAs, and HSE06 is a screened hybrid. A hyperfine coupling, as ESR or ENDOR sees it, is between the cell's one unpaired electron and a nucleus, with the atoms at rest, scalar relativity and no spin–orbit coupling. It has an isotropic (Fermi contact) part and a dipolar one, and its principal values include both. The core's polarisation is included for O, and left out for the metals. The nuclear g-factors are 5.586 for ¹H, −0.758 for ¹⁷O, 1.231 for ¹¹⁵In, 1.344 for ⁶⁹Ga and 0.350 for ⁶⁷Zn, from PySCF's table. An atom's spin is that within its own sphere, so the atoms' spins add up to less than one, and H's small sphere holds only about 37% of a neutral H atom's. The spread is the share of the atoms over which the spin lies, by the participation ratio of their spins' sizes. The pattern's standard deviation is that in field of all the ESR lines together, resolved splittings included, from the couplings of all the cell's In, Ga and H, taken as those isotopes, over all directions, at a g of 2 and in a much greater field. It isn't one line's width, and where one nucleus gives most of it, ESR may see separate lines. In, Ga and Zn count as bonded to O within 2.65, 2.35 and 2.5 Å, and to H within 2.45, 2.2 and 2.25, and H to O within 1.3.", "film's_making": "The film is modelled by 7 cubic, periodic and stoichiometric cells of 156 atoms, with no surface and no hydrogen of their own. A learned potential cooled each from a melt, at 30 K/ps from 1,900 to 700 K, at no pressure. Most compositions were cooled more slowly, but those like this one then tend to crystallise. 1 more of this film's cells was dropped for beginning to crystallise. r²SCAN relaxed the cells to zero pressure, though a cube keeps a shear stress of about 1 GPa, and aged them: it put a vacancy (neutral, and +2) or a proton at each O, or a hydride beside each metal atom, relaxed, undid that and relaxed again, and kept any form that was over 0.04 eV lower with no O–O or metal–metal bond. A wider search can still find lower ones. A sputtered or ALD film isn't made so, and its structure may differ.", "known_errors": "Such a form is almost never the stable one, and many sites have none. Of about 2,100, 99% lay over the mean of the two neighbouring charges in HSE06, and a neutral H atom by 1.7 to 3.2 eV. In eight small radicals in r²SCAN, each element's largest principal values were on average within 3% of those of PySCF with all electrons. In another, whose spin lies in a p orbital of O, r²SCAN's isotropic part there was 50% too large, and HSE06's 4%. At a Zn with spin in its d shell, the core's term that is left out can exceed the isotropic coupling. In six defects' cells in r²SCAN, four k-points moved the largest isotropic coupling by at most 3%, though in three the gap closed, so a larger cell, which wasn't tried, might not hold the electron so. LAK's and HSE06's values are at r²SCAN's structure, and would differ at their own. No second code has repeated a film.", "lab_check": "Against the largest principal values at ten nuclei, of interstitial Zn in ZnSe, H in CaF₂, muonium in MgO and the radicals ZnH, GaO and InO, HSE06's median miss was 5%, with eight within 30%, which passes our bars of 15% and three quarters. r²SCAN's was 5%, and LAK's 6%. But the only Ga and In among them, in GaO and InO, were 46 and 68% too small in HSE06, 30 and 44% in r²SCAN, and 10 and 12% in LAK. We found no measured coupling of a vacancy, or in a film.", "series": "Hyperfine couplings: single H atoms in oxygen vacancies in amorphous Ga–Zn oxide (Ga:Zn = 1:2)", "cell": {"name": "cell 7, site 122", "atoms_with_no_defect": "Ga24 Zn48 O84", "side_Å": 12.62, "film's_density_g/cm³": 5.14}, "charge": "0", "hydrogen_is": "H on metal", "metals_about_the_vacant_site_in_the_perfect_film": "Ga3", "atoms_within_4_Å_of_the_defect_or_described_below,_by_their_numbers_in_this_cell,_xyz_in_Å": "the vacant site: -1.65 -0.95 0.36; H 155: 0.00 0.00 0.00; Ga 18: -0.56 -0.75 -1.23; Ga 11: -1.38 -0.94 2.00; O 141: -2.48 -1.14 -1.10; Ga 20: -3.33 0.24 -0.02; Zn 43: -3.04 -2.93 -0.51; O 98: -1.07 1.02 2.20; Zn 59: -0.99 2.35 0.76; O 109: -0.09 -2.20 2.12; O 150: 0.51 -2.23 -1.66; O 87: -2.32 1.72 -0.43; O 147: -0.38 -0.04 -2.91; O 140: 0.47 3.01 -0.41; O 94: -2.51 -0.92 3.46; O 110: -4.24 0.59 1.56; O 111: 1.83 1.69 2.08; Zn 47: 3.06 0.37 1.32; O 78: -4.39 -2.93 0.91; O 82: -1.89 -4.37 0.88; Zn 54: -2.99 0.88 3.12; O 90: 3.53 0.32 -0.56; Ga 21: 0.43 1.51 3.26; Zn 24: -0.13 -4.08 1.67; Zn 68: -3.65 -0.39 -2.74; O 129: -4.64 0.48 -1.35; Ga 15: 0.77 3.04 -2.19; O 128: 2.85 -1.35 2.24; Zn 32: 0.93 -1.34 -3.52; Zn 66: 1.28 -1.60 3.36; Zn 52: 2.14 3.19 0.95", "about_this_form": ["In r²SCAN this form's highest filled level lies over the conduction edge or within 0.3 eV of it, so in a larger cell the band may take its electrons.", "The perfect film here is a lower form of the cell, to which the search for this defect led."], "electrons": "one more than O²⁻, OH⁻, H⁻ and H₂ need", "spin's_spread": {"r²SCAN": 0.041, "LAK": 0.04, "HSE06": 0.036}, "atom_with_the_most_spin_in_its_sphere": {"r²SCAN": "Ga 11", "LAK": "Ga 11", "HSE06": "Ga 11"}, "nuclei,_which_are_any_H_and_the_atoms_with_the_most_spin_or_contact_density": [{"nucleus": "¹H of atom 155", "neighbours_(and_how_many_O_each_metal_has)": "Ga at 1.55 Å (3 O); nearest O at 2.65 and 2.82 Å", "spin_in_s,_p_and_d": {"r²SCAN": "0.014 0.000 0.000", "LAK": "0.014 0.000 0.000", "HSE06": "0.013 0.000 0.000"}, "isotropic_coupling_MHz": {"r²SCAN": 57.1, "LAK": 54.1, "HSE06": 49.6}, "principal_values_MHz": {"r²SCAN": [54.1, 55.3, 61.9], "LAK": [51.1, 52.1, 59.2], "HSE06": [46.2, 47.4, 55.2]}}, {"nucleus": "⁶⁹Ga of atom 11", "neighbours": "O at 1.81, 1.84 and 1.99 Å; nearest metal Zn at 2.68 Å", "from_the_defect_Å": 1.67, "in_the_perfect_film": "O at 1.80, 1.83, 1.83 and 1.96 Å; nearest metal Zn at 2.73 Å", "moved_from_there_Å": 0.3, "spin_in_s,_p_and_d": {"r²SCAN": "0.109 0.104 0.008", "LAK": "0.113 0.106 0.007", "HSE06": "0.115 0.110 0.011"}, "isotropic_coupling_MHz": {"r²SCAN": 2124, "LAK": 2227, "HSE06": 2219}, "principal_values_MHz": {"r²SCAN": [2054, 2058, 2258], "LAK": [2152, 2156, 2373], "HSE06": [2145, 2149, 2364]}}, {"nucleus": "¹⁷O of atom 94", "neighbours_(and_how_many_O_each_metal_has)": "Ga at 1.84 Å (3 O), Zn at 1.88 Å (4 O), Zn at 1.88 Å (4 O)", "from_the_defect_Å": 3.22, "in_the_perfect_film": "Ga at 1.83 Å (4 O), Zn at 1.88 Å (4 O), Zn at 1.89 Å (4 O)", "moved_from_there_Å": 0.16, "spin_in_s,_p_and_d": {"r²SCAN": "0.006 0.055 0.000", "LAK": "0.006 0.058 0.000", "HSE06": "0.006 0.054 0.000"}, "isotropic_coupling_MHz": {"r²SCAN": -49.7, "LAK": -51.1, "HSE06": -49.1}, "principal_values_MHz": {"r²SCAN": [-38.1, -38.3, -72.6], "LAK": [-39.8, -40.0, -73.5], "HSE06": [-37.5, -37.7, -72.2]}}, {"nucleus": "¹⁷O of atom 141", "neighbours_(and_how_many_O_each_metal_has)": "Ga at 1.95 Å (4 O), Ga at 1.96 Å (3 O), Zn at 1.97 Å (4 O), Zn at 2.15 Å (4 O)", "from_the_defect_Å": 1.69, "in_the_perfect_film": "Ga at 1.93 Å (4 O), Zn at 1.94 Å (3 O), Zn at 1.98 Å (4 O), Ga at 2.10 Å (5 O)", "moved_from_there_Å": 0.76, "spin_in_s,_p_and_d": {"r²SCAN": "0.008 0.049 0.000", "LAK": "0.008 0.054 0.000", "HSE06": "0.009 0.048 0.000"}, "isotropic_coupling_MHz": {"r²SCAN": -71.2, "LAK": -74.0, "HSE06": -76.0}, "principal_values_MHz": {"r²SCAN": [-60.9, -61.3, -91.5], "LAK": [-63.9, -63.9, -94.2], "HSE06": [-65.2, -65.9, -96.8]}}, {"nucleus": "⁶⁹Ga of atom 20", "neighbours": "O at 1.84, 1.85, 1.88 and 1.95 Å; nearest metal Zn at 2.81 Å", "from_the_defect_Å": 2.1, "in_the_perfect_film": "O at 1.85, 1.87, 1.96, 1.99 and 2.10 Å; nearest metal Ga at 2.82 Å", "moved_from_there_Å": 0.2, "spin_in_s,_p_and_d": {"r²SCAN": "0.010 0.015 0.009", "LAK": "0.009 0.013 0.009", "HSE06": "0.011 0.017 0.010"}, "isotropic_coupling_MHz": {"r²SCAN": 203, "LAK": 175, "HSE06": 200}, "principal_values_MHz": {"r²SCAN": [188, 190, 231], "LAK": [159, 160, 205], "HSE06": [184, 185, 230]}}, {"nucleus": "⁶⁹Ga of atom 21", "neighbours": "O at 1.84, 1.84, 1.84 and 1.90 Å; nearest metal Zn at 2.99 Å", "from_the_defect_Å": 3.62, "in_the_perfect_film": "O at 1.83, 1.84, 1.85 and 1.88 Å; nearest metal Zn at 3.04 Å", "moved_from_there_Å": 0.08, "spin_in_s,_p_and_d": {"r²SCAN": "0.004 0.003 0.001", "LAK": "0.004 0.003 0.001", "HSE06": "0.004 0.003 0.001"}, "isotropic_coupling_MHz": {"r²SCAN": 80.2, "LAK": 70.6, "HSE06": 68.3}, "principal_values_MHz": {"r²SCAN": [77.6, 77.8, 85.3], "LAK": [67.8, 67.9, 76.0], "HSE06": [65.6, 65.8, 73.5]}}, {"nucleus": "⁶⁷Zn of atom 66", "neighbours": "O at 1.89, 1.94, 1.95 and 1.96 Å; nearest metal Ga at 3.06 Å", "from_the_defect_Å": 3.94, "in_the_perfect_film": "O at 1.90, 1.94, 1.94 and 1.96 Å; nearest metal Ga at 2.99 Å", "moved_from_there_Å": 0.24, "spin_in_s,_p_and_d": {"r²SCAN": "0.003 0.002 0.003", "LAK": "0.002 0.002 0.002", "HSE06": "0.002 0.002 0.002"}, "isotropic_coupling_MHz": {"r²SCAN": 11.6, "LAK": 10.3, "HSE06": 9.7}, "principal_values_MHz": {"r²SCAN": [10.9, 11.0, 13.0], "LAK": [9.5, 9.6, 11.7], "HSE06": [9.1, 9.2, 10.9]}}], "ESR_pattern's_standard_deviation_mT": {"whole": {"r²SCAN": 85.4, "LAK": 89.4, "HSE06": 89.1}, "without_the_nucleus_that_adds_most": {"r²SCAN": 8.9, "LAK": 7.8, "HSE06": 8.6}}, "run_times": ["r²SCAN single point with spin, and hyperfine couplings, in VASP (156 atoms): 1,199 s on 16 vCPUs (Intel Xeon).", "LAK single point with spin, and hyperfine couplings, in VASP (156 atoms): 1,604 s on 16 vCPUs (AMD EPYC).", "HSE06 single point with spin, and hyperfine couplings, in VASP (156 atoms): 3,412 s on 32 vCPUs (Intel Xeon)."]}